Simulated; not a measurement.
{"formula": "CaMg2SbAs", "space_group": "P3m1", "property": "band gap under pressure", "method": {"name": "r²SCAN+rVV10, from cells of slightly less and more volume with the shape and atoms relaxed, at 0 K", "program": "dft", "known_error": "In our tests of r²SCAN on nine mostly stiff crystals without moments, the gap's dE/d ln V was on average 1.0 eV from the measured one and its dE/dP 7 meV per GPa, though a soft crystal's error per GPa can be many times that."}, "notes": ["The slopes leave out spin–orbit coupling, which can change them.", "The remaining notes are on the crystal's structure and ground state.", "The gap in r²SCAN+rVV10 is typically 20 to 30% too narrow, by our tests.", "With spin–orbit coupling a gap in r²SCAN+rVV10 is usually too narrow, so it needn't be nearer the real one than the gap without."], "caution": "Some of these results are doubtful; see the notes after them.", "structure": {"cell": {"a": 4.494, "c": 7.31}, "sites": [["Ca", "1a", 0, 0, 0], ["Mg", "1b", "1/3", "2/3", 0.3447], ["Mg", "1c", "2/3", "1/3", 0.6075], ["Sb", "1b", "1/3", "2/3", 0.7442], ["As", "1c", "2/3", "1/3", 0.2387]], "relaxed_in": "r²SCAN+rVV10", "starting_structure": "a calculated one from the Open Quantum Materials Database"}, "values": {"gap_slope_with_pressure_meV_per_GPa": -17.3, "gap_slope_with_log_volume_eV": 0.85, "least_direct_gap_slope_with_log_volume_eV": -3.14, "hydrostatic_bulk_modulus_GPa": 49.3}, "ground_state": {"method": "r²SCAN+rVV10", "program": "dft", "energy_above_hull_meV_per_atom": 24, "band_gap_eV": 1.34, "band_gap_with_spin_orbit_eV": 1.16, "magnetic_order": "none"}, "notes_on_the_results": {"notes": ["With 2% less and more volume (steps of 0.02 in ln V), and the shape and atoms relaxed, the pressure changes by +1.03 and −0.94 GPa, which is a bulk modulus of 49.3 GPa. Each 1% of volume changes a by 0.30% and c by 0.40%.", "The r²SCAN+rVV10 gap changes by −17 meV when squeezed and by +17 meV when stretched, so dE/d ln V is 0.85 eV and dE/dP is −17.3 meV per GPa.", "The least direct gap changes by +64 meV when squeezed and by −62 meV when stretched, so its dE/d ln V is −3.14 eV and its dE/dP is 63.8 meV per GPa.", "A slope of under 1 eV in the volume is within the method's error, so even its sign is unsure."]}, "run_times": {"this_property": ["r²SCAN+rVV10 relaxation in a fixed cell, 4 runs (5 atoms, 375 k-points): from 7 s (2 steps) to 10 s (4 steps) on 16 vCPUs (AMD EPYC), summing to 34 s.", "r²SCAN+rVV10 relaxation in a fixed cell (5 atoms, 375 k-points, 3 steps): 16 s on 4 vCPUs (AMD EPYC).", "r²SCAN+rVV10 single point with band energies, 3 runs (5 atoms, bands at 47 k-points): from 10 s (100 k-points) to 11 s (75 k-points) on 4 vCPUs (AMD EPYC), summing to 31 s.", "Together these used 12 vCPU-minutes."]}}